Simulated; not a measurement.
{"formula": "WPdPt6", "space_group": "P4/mmm", "property": "orbital make-up of the electronic states", "method": {"name": "r²SCAN, with Löwdin's projections of the states", "program": "our DFT code", "known_error": "In our tests on 61 crystals, our DFT code and VASP agreed within 0.05 eV on a centre and 1 point on a share nine times in ten, but another choice of orbitals often changes a share by 10 to 60% of itself, and typically moves a centre by 0.1 eV, or by 0.3 for an early metal's d and 0.7 for a metal's p."}, "notes": ["Our DFT code projects the states on free atoms' orbitals, made orthogonal by Löwdin's method, and our own script averages over energy, so counts and shares are approximate.", "A shell's centre is the mean energy of the middle 80% of its filled states, over all its element's atoms, and its marks are the means around their 10% and 90% points. Its count includes its share of the bonds, so a formally empty shell has one too.", "Energies are from the Fermi level, and states are counted down to −12 eV, or −17 for W 5d. A shell may have gaps between its marks, so its centre is a mean and needn't be a level. Weight in a distant band can pull a mark far out, and the centre too.", "Densities of states are of both spins, and are converged to about 5%, except beside narrow peaks and in dips. Those at the Fermi level are averaged over about 0.1 eV, so beside a steep edge they take in its tail.", "The rest of the states lies in shells that aren't named, such as most elements' outer s, or in no orbital, as between the atoms. Most metals' empty p shells aren't projected on, so their neighbours' counts and shares take in part of that weight.", "These states are calculated without spin–orbit coupling, which would split Pt 5d and W 5d."], "structure": {"cell": {"a": 3.94, "c": 7.839}, "sites": [["W", "1a", 0, 0, 0], ["Pd", "1b", 0, 0, 0.5], ["Pt", "1c", 0.5, 0.5, 0], ["Pt", "1d", 0.5, 0.5, 0.5], ["Pt", "4i", 0, 0.5, 0.2411]], "relaxed_in": "r²SCAN", "starting_structure": "a calculated one from the Alexandria database"}, "values": {"filled_shells": {"W 5d": {"electrons_per_atom": 4.7, "centre_eV": -4.07, "lower_mark_eV": -6.9, "upper_mark_eV": -0.8}, "Pd 4d": {"electrons_per_atom": 9.3, "centre_eV": -2.55, "lower_mark_eV": -5.2, "upper_mark_eV": -0.7}, "Pt 5d": {"electrons_per_atom": 8.9, "centre_eV": -3.74, "lower_mark_eV": -6.4, "upper_mark_eV": -0.9}}, "states_at_the_fermi_level_per_eV_per_atom": 0.75, "mean_states_per_eV_per_atom_in_ranges_from_the_fermi_level": {"−1.5 to 0 eV": 1.07, "−0.3 to 0 eV": 1.01, "0 to 0.3 eV": 0.66, "0 to 1.5 eV": 0.73}, "shares_at_the_fermi_level_percent": {"Pt 5d": 71, "Pd 4d": 12, "W 5d": 11, "the rest": 7}, "states_at_the_fermi_level_per_eV_per_atom_of_its_element": {"W 5d": 0.63, "Pd 4d": 0.71, "Pt 5d": 0.7}}, "ground_state": {"method": "r²SCAN", "program": "our DFT code", "energy_above_hull_meV_per_atom": 5, "magnetic_order": "none"}, "notes_on_the_results": {"notes": ["Within 1.5 eV of the Fermi level the density of states, per eV and atom and averaged over about 0.1 eV, is highest (1.24) at −1.05 eV. Within 1.5 eV of the Fermi level it is lowest (0.52) at +0.55 eV."]}, "run_times": {"this_property": ["Our DFT code, r²SCAN single point with density of states (8 atoms, 405 k-points, 2,601-point k-mesh for the density of states): 15 s on 16 vCPUs (AMD EPYC)."]}}